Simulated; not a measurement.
{"material": "amorphous Al₇₆Hf₁₇Si₇ oxynitride with 8% N", "nominal_atomic_percent": {"Al": 29.71, "Hf": 6.65, "N": 4.87, "O": 56.03, "Si": 2.74}, "how_its_cells_were_made": "The learned potential PET-MAD-S 1.6 cooled 6 melts of about 101 atoms (starting temperature 3100 to 3800 K) at 69 to 83 K/ps, with its pressure corrected to DFT's, to 45% of their starting temperature, and then to 300 K in a few ps. VASP, in r²SCAN+rVV10 without spin, then relaxed each glass's atoms and volume at 0 K. Springs kept the hot anions from pairing. So fast a quench leaves more disorder than a real glass has, and the composition may really crystallise or unmix.", "cell": "Number 4 of 6. One cell's values scatter about the glass's.", "atoms_in_the_cell": {"Al": 31, "Hf": 7, "N": 5, "O": 59, "Si": 3}, "structure": {"method": "A learned potential's quench, last relaxed in r²SCAN+rVV10 by our DFT code.", "cubic_cell_side_angstrom": 10.634, "positions_angstrom": {"Al": [[5.62, 7.6, 8.92], [2.72, 3.34, 2.15], [5.76, 4.63, 9.79], [6.83, 9.57, 5.7], [9.6, 5.32, 7.51], [1.57, 1.18, 4.19], [5.58, 1.28, 7.56], [0.99, 8.92, 8.05], [1.39, 8.59, 5.1], [3.33, 2.98, 5.29], [5.87, 10.48, 10.4], [7.59, 9.63, 8.4], [3.29, 9.6, 9.46], [4.51, 9.49, 6.55], [3.58, 2.31, 9.95], [1.42, 8.0, 0.52], [8.84, 4.5, 10.61], [9.2, 10.03, 0.52], [6.72, 5.88, 1.24], [5.74, 4.79, 4.2], [4.56, 7.61, 0.89], [8.64, 4.6, 3.28], [1.85, 0.71, 0.87], [9.46, 7.41, 1.83], [5.1, 7.69, 3.72], [9.04, 7.33, 9.66], [9.5, 0.09, 5.71], [2.51, 1.04, 7.65], [2.89, 9.71, 2.68], [9.43, 8.04, 6.55], [3.45, 5.87, 9.6]], "Hf": [[0.76, 5.79, 3.32], [7.42, 10.02, 2.73], [3.26, 6.62, 6.04], [10.09, 2.15, 1.4], [9.74, 3.02, 5.61], [6.47, 1.75, 4.71], [10.17, 1.32, 8.82]], "N": [[6.04, 0.97, 2.89], [4.83, 8.98, 10.17], [5.57, 0.29, 5.97], [1.75, 6.85, 4.68], [5.41, 6.32, 10.37]], "O": [[5.97, 8.71, 7.28], [3.98, 8.42, 2.54], [10.59, 1.29, 4.92], [7.49, 8.0, 9.1], [4.15, 8.33, 5.3], [9.34, 4.02, 1.68], [3.46, 10.09, 7.76], [0.9, 0.07, 7.86], [8.11, 3.03, 4.41], [4.09, 1.93, 8.21], [4.11, 6.82, 8.08], [4.57, 6.08, 4.4], [0.13, 0.62, 0.1], [9.29, 6.28, 3.2], [10.32, 4.19, 4.15], [1.93, 8.22, 6.76], [2.89, 4.31, 6.43], [8.56, 3.95, 7.11], [10.37, 9.14, 5.49], [0.59, 7.13, 1.81], [9.28, 1.37, 6.99], [9.13, 6.43, 6.3], [8.91, 10.46, 9.33], [6.36, 4.84, 8.21], [4.46, 3.15, 2.06], [1.82, 8.64, 9.52], [8.39, 6.46, 0.68], [9.62, 2.91, 10.04], [0.32, 4.31, 6.92], [4.98, 3.21, 4.69], [2.76, 0.59, 9.92], [3.48, 0.65, 2.14], [8.3, 9.46, 6.73], [1.98, 5.29, 8.72], [4.09, 4.05, 9.83], [2.58, 1.48, 5.9], [1.84, 9.55, 1.3], [9.99, 8.38, 0.11], [8.74, 0.87, 1.76], [2.92, 6.94, 0.35], [7.1, 4.28, 0.21], [5.1, 1.41, 0.27], [8.0, 0.17, 4.67], [6.43, 0.31, 8.77], [7.22, 9.87, 0.69], [2.01, 10.0, 4.18], [6.49, 2.59, 6.81], [0.93, 1.28, 2.44], [5.92, 7.21, 2.12], [9.41, 5.6, 9.23], [6.56, 8.71, 4.18], [2.39, 2.76, 3.83], [6.89, 4.91, 2.85], [9.11, 9.07, 2.29], [1.58, 2.57, 8.27], [1.99, 4.85, 2.2], [10.09, 8.05, 8.17], [6.69, 5.02, 5.63], [2.26, 2.52, 0.62]], "Si": [[1.77, 4.1, 7.68], [4.85, 1.59, 1.91], [6.95, 4.15, 6.92]]}}, "density": {"method": "The volume that VASP's r²SCAN+rVV10 gave after the learned potential's quench.", "known_error": "It was 4% from the measured density (root mean square) in 45 oxide glasses and dense films.", "g_per_cm3": 4.4}, "thermal_conductivity": {"method": "Calculated by the harmonic theory of Allen and Feldman, in r²SCAN+rVV10 without spin, by our plane-wave PAW DFT code. That relaxed the cell's atoms again at its volume, to 0.003 eV/Å, and found its force constants by perturbation theory, at 500 eV and Γ. They were interpolated to 4×4×4 wavevectors, with the long-ranged forces of the Born charges. A mode's diffusivity sums its couplings to the others by the heat flux, and we gave that sum's delta function a Gaussian's standard deviation of 1.4 meV, which is four spacings of the lower half of the modes. The modes have Bose–Einstein statistics, and the structure is frozen at every temperature. Anharmonicity, the long free paths of sound waves, any electrons' heat and a film's interfaces are left out.", "known_error": "It usually reads low, and it failed its check on films. For about 55 bulk oxide glasses at room temperature, it gave a median 0.8 of the measured value, and 0.65 to 1.1 for eight in ten. About a quarter of those were measured as diffusivities, which we multiplied by our own heat capacities. For 19 oxide and nitride films the median was 0.8 too, but that range was 0.5 to 1.6, and it predicted the changes between one laboratory's films no better than assuming none. In–Zn and In–Ga–Zn oxides read 0.45 to 0.75, and no oxide of Hf or Zr could be checked. Other temperatures are nearly unchecked, and the cold values can be much lower still, as Si₃N₄'s was at 100 K.", "at_300_k_w_per_m_k": 1.06, "along_x_y_and_z_at_300_k_w_per_m_k": [1.02, 0.998, 1.17], "by_temperature_w_per_m_k": {"100 K": 0.416, "150 K": 0.646, "200 K": 0.827, "250 K": 0.962, "300 K": 1.06, "400 K": 1.19, "500 K": 1.27, "600 K": 1.32}}, "dielectric_response": {"method": "Perturbation theory in r²SCAN+rVV10 by our DFT code, on a shifted 2×2×2 mesh, with the ions' part from the harmonic modes at Γ. One soft mode can dominate that part in a cell.", "known_error": "These weren't themselves checked against measurements. In 356 oxide cells both constants were a median 2% above those of a method in VASP, whose static constant erred by about 25% against measured oxides. That one was 1.6 to 1.8 times too high for five of nine films with much La or Zr, and only 0.4 to 0.6 of the four highest measured constants, those of Nb₂O₅, SrTa₂O₆, LaLuO₃ and a bismuth borate.", "electronic_dielectric_constant": 3.15, "static_dielectric_constant": 9.6, "mean_born_charges_e": {"Al": 2.81, "Hf": 4.46, "N": -2.4, "O": -1.97, "Si": 3.24}}, "run_times": ["r²SCAN+rVV10 relaxation, perturbation theory with a field and Allen–Feldman sums in our DFT code (105 atoms): 547 s on 16 vCPUs (AMD EPYC)."]}